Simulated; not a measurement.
{"formula": "Rh2CrGe", "space_group": "P4/mmm", "property": "relaxed structure and formation energy", "method": {"name": "r²SCAN", "program": "dft", "known_error": "On magnetic metals in our tests, it missed measured formation enthalpies by 0.08 eV per atom and volumes by 2% on average. Its competing phases and elements may have used any of our builds. Put on one zero, their energies agreed within 0.13 meV per atom in nine of ten, but about one magnetic run in fifty ended in another state."}, "notes": ["A learned potential took the relaxation's first steps, and DFT finished it. No distortion of lower symmetry was looked for, except any that an order of spins or orbitals brings, so the crystal may be unstable against one.", "The hull is built from a list of measured and predicted phases of these elements, in the same method. Most of those were relaxed by a learned potential and then loosely by DFT, which in a few left the potential's cell as it was.", "In our tests the cohesive energies of 22 transition metals missed by 0.4 eV per atom on average, and a compound carries its elements' errors in proportion.", "The states at the Fermi level are averaged over about 0.1 eV.", "r²SCAN puts the magnetic metals Cr, Fe and Co too low in energy beside many of their compounds, so one that has been made can seem unstable, most of all where that element is among its competing phases. In our tests, the formation energies of CoSb, Co₂P, Zr₂Co, HfCo₂, FeGe, FeSi and Cr₃Si lay about 0.1 to 0.2 eV per atom above measured ones, but those of Pt's alloys with Cr or Fe (CrPt₃, FePt, FePt₃ and Fe₃Pt) lay about as far below.", "r²SCAN can give a metal moments that are too large, or that the real one lacks, and can choose the wrong order."], "caution": "Some of these results are doubtful; see the notes after them.", "structure": {"cell": {"a": 4.007, "c": 3.45}, "sites": [["Rh", "2e", 0, 0.5, 0.5], ["Cr", "1a", 0, 0, 0], ["Ge", "1c", 0.5, 0.5, 0]], "relaxed_in": "r²SCAN", "before_relaxation": {"source": "a calculated one from the Alexandria database", "space_group": "P4/mmm", "cell": {"a": 4.028, "c": 3.485}, "sites": [["Rh", "2e", 0, 0.5, 0.5], ["Cr", "1a", 0, 0, 0], ["Ge", "1c", 0.5, 0.5, 0]]}}, "values": {"formation_energy_eV_per_atom": -0.358, "energy_above_hull_meV_per_atom": 86, "cohesive_energy_eV_per_atom": 4.92, "band_gap_eV": 0.0, "states_at_fermi_level_per_eV_per_atom": 0.55, "unenhanced_sommerfeld_coefficient_mJ_per_K2_per_mol_of_atoms": 1.3, "density_g_per_cm3": 9.91, "volume_Å3_per_atom": 13.85, "magnetic_order": "antiferromagnetic", "kind_of_order_is_decided_in_this_method": false, "net_moment_μB_per_formula_unit": 0.0, "dimensions_of_bonding": 3, "is_polar": false, "nearest_neighbours_Å": {"Rh–Cr": 2.64, "Rh–Ge": 2.64}, "neighbours": {"Rh": "4 Cr at 2.64 Å, 4 Ge at 2.64 Å and 4 Rh at 2.83 Å [cuboctahedron]", "Cr": "8 Rh at 2.64 Å and 4 Ge at 2.83 Å [cuboctahedron]", "Ge": "8 Rh at 2.64 Å and 4 Cr at 2.83 Å [cuboctahedron]"}, "shortest_distances_of_other_pairs_Å": {"Cr–Cr": 3.45, "Ge–Ge": 3.45}, "lowest_mixture_of_other_formulas": [{"formula": "Rh3Ge2", "space_group": "P-3m1", "share_of_atoms": 0.417, "formation_energy_eV_per_atom": -0.516, "structure_is_by_analogy": true}, {"formula": "CrRh", "space_group": "P4/mmm", "share_of_atoms": 0.333, "formation_energy_eV_per_atom": -0.15, "structure_is_by_analogy": true}, {"formula": "CrRhGe", "space_group": "P-62m", "share_of_atoms": 0.25, "formation_energy_eV_per_atom": -0.383, "structure_is_by_analogy": true}], "energy_above_that_mixture_meV_per_atom": 3}, "notes_on_the_results": {"notes": ["The formation energy is relative to fcc Rh, antiferromagnetic bcc Cr and diamond Ge.", "The crystal lies 86 meV per atom above another structure of this formula, one built by analogy with a form of Rh₂CrSn, in space group I4/mmm. That structure has a formation energy of −0.443 eV per atom and 13.5 Å³ per atom, and is listed with 4 atoms in its primitive cell. On its own mesh of k-points, that structure's gap is zero in r²SCAN.", "The magnetic order is undecided, since the lowest states are too close to rank with confidence."]}, "run_times": {"relaxation_and_ground_state": ["The learned potential PET-OMat, first guess at the structure, which DFT may not use (4 atoms): 10 s on 4 vCPUs (AMD EPYC).", "r²SCAN single point, 12 runs (spin-polarised): from 7 s (4 atoms, 160 k-points) to 49 s (16 atoms, 196 k-points, light settings) on 4 vCPUs (Intel Xeon), summing to 3.8 min.", "r²SCAN single point, 4 runs (spin-polarised): from 6 s (16 atoms, 192 k-points, light settings) to 21 s (16 atoms, 256 k-points, light settings) on 16 vCPUs, summing to 52 s.", "r²SCAN relaxation (4 atoms, 686 k-points, spin-polarised, 4 steps): 17 s on 4 vCPUs (Intel Xeon).", "r²SCAN relaxation, 4 runs (spin-polarised): from 6 s (4 atoms, 3,744 k-points, 4 steps) to 17 s (8 atoms, 2,000 k-points, 4 steps) on 16 vCPUs, summing to 42 s.", "r²SCAN single point with band energies (8 atoms, 2,000 k-points, bands at 194 k-points, spin-polarised): 31 s on 16 vCPUs (Intel Xeon).", "Together these used 50 vCPU-minutes."]}}